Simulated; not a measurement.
{"formula": "Ga7AlAs8", "space_group": "F-43m", "property": "a dopant's or impurity's charge states, levels and formation energy", "of": {"defect": "N on As's site", "site": ["As", "16e", 0.3751, 0.3751, 0.3751]}, "series": ["Guests on As's site in Ga7AlAs8 (F-43m)", "N on As's site in different crystals"], "results": {"r²SCAN": {"method": {"name": "r²SCAN supercell at one k-point, searched from several starting structures in PBEsol, corrected for its size, and set against HSE06's band edges, with the energies of the states that are stable or nearly so from a larger supercell of 128 atoms at four k-points", "program": "VASP 6.6.1 for the supercells and the alignment of the band edges, and our DFT code for the host's permittivities, gap in HSE06 and competing phases, with our own scripts for the search, the relaxations and the size correction", "known_error": "As it's run here, against 16 measured levels of s and p elements on a site (12 in Si or Ge), this method was 0.09 eV off on average, or 7% of the gap (34% at worst), where guessing mid-gap is 31% off. That passed our mark. It gave no value for 2 more. The tests of the method as it's run here weren't blind: the calculation, and our rules for which values count, were refined after results on those cases had been seen, though nothing was fitted to them. Formation energies were checked only for 8 interstitial 3d metals in Si, and were 0.43 eV (16%) from measured ones on average, and mostly too low.", "formation_energies": "They are VASP's, all raised by 0.10 eV, which is our DFT code's difference from it on single points at a charge of 0, each with its own elements. That is because VASP's PAW files here are lighter."}, "values": {"host_band_gap_in_HSE06_eV": 1.48, "stable_charges": [0], "transition_levels": [], "formation_energy_with_fermi_level_at_valence_band_top_eV": {"0": 3.05}, "formation_energy_with_fermi_level_in_mid_gap_eV": 3.05, "growth_for_these_energies": {"favours_the_defect": "most", "chemical_potentials_from_elements_at_0_K_eV": {"N": -2.01, "As": 0.0}, "in_equilibrium_with": ["solid AlAs from the Materials Project", "solid AlN from the Materials Project"]}}, "bader_charges": {"method": "Bader's partition of r²SCAN's density in our DFT code, on VASP's structures and spins, in units of e. They are usually much smaller than formal charges.", "by_the_cell's_charge": {"0": {"guest": -1.76, "atom_that_it_replaces": -1.11, "nearest_neighbours": [{"element": "Ga", "count": 3, "mean_charge": 0.96, "in_the_perfect_crystal": 0.77}, {"element": "Al", "count": 1, "mean_charge": 2.19, "in_the_perfect_crystal": 2.1}]}}}, "second_code": {"method": "Our DFT code repeated the stable states in r²SCAN as single points on VASP's structures and spins, with its own PAW files and its own energies of the elements. It then searched each for a lower electronic state, with the spin free and the atoms held. The structures, the band edges, any change in a larger supercell and any hydrogen-like estimate are taken from the first calculation, so those aren't checked.", "formation_energy_from_the_elements_in_mid_gap": {"VASP_eV": 0.94, "dft_eV": 1.04, "difference_as_percent": 10.6}, "search_by_charge": {"0": "It found no state more than 0.05 eV lower."}}}, "HSE06": {"method": {"name": "HSE06 supercell at one k-point, with the atoms relaxed from where r²SCAN left them after a search in PBEsol, and corrected for its size, with r²SCAN's changes of energy in a larger supercell of 128 atoms at four k-points", "program": "Our DFT code, after the semilocal runs in VASP 6.6.1, with our own scripts for the search, the relaxations and the size correction", "known_error": "As it's run here, against 18 measured levels of s and p elements on a site (13 in Si or Ge), this method was 0.08 eV off on average, or 9% of the gap (36% at worst), and mostly too high, where guessing mid-gap is 32% off. That passed our mark. The tests of the method as it's run here weren't blind: the calculation, and our rules for which values count, were refined after results on those cases had been seen, though nothing was fitted to them."}, "values": {"host_band_gap_eV": 1.48, "stable_charges": [0], "transition_levels": []}}, "DD-RSH-CAM": {"method": {"name": "DD-RSH-CAM supercell at one k-point, with the atoms relaxed from where r²SCAN left them after a search in PBEsol, and corrected for its size, with r²SCAN's changes of energy in a larger supercell of 128 atoms at four k-points", "program": "Our DFT code, after the semilocal runs in VASP 6.6.1, with our own scripts for the search, the relaxations and the size correction", "known_error": "As it's run here, against 16 measured levels of s and p elements on a site (13 in Si or Ge), this method was 0.10 eV off on average, or 10% of the gap (42% at worst), and mostly too high, where guessing mid-gap is 31% off. That passed our mark. It gave no value for 2 more. The tests of the method as it's run here weren't blind: the calculation, and our rules for which values count, were refined after results on those cases had been seen, though nothing was fitted to them."}, "values": {"host_band_gap_eV": 1.71, "stable_charges": [0], "transition_levels": []}}}, "agreement": "The functionals r²SCAN, HSE06 and DD-RSH-CAM agree that this defect stays neutral, with no donor or acceptor level. These results aren't independent: the hybrids start from r²SCAN's structures and spins, or from each other's, and try no other charge, and r²SCAN takes HSE06's band edges.", "formation_energy_from_the_elements_in_mid_gap": {"about": "The guest comes from its element at 0 K, and any atom that it replaces returns to its own, so no compound limits their chemical potentials. The Fermi level is in the middle of HSE06's gap, and each method has its own lowest charge there. The elements have r²SCAN's structures and magnetic orders in each method, but for weak moments and moves worth under 0.05 eV, and any change that r²SCAN found in a larger supercell is added in each. Unless it's noted otherwise, the r²SCAN and rev-vdW-DF2 values are VASP's, shifted by our DFT code's difference from it on single points in r²SCAN. The HSE06 value comes from the same code and supercells as its levels, with no dispersion forces. The rev-vdW-DF2 value comes from single points in VASP on r²SCAN's structures and spins, at each charge within 0.5 eV of the lowest in r²SCAN. HSE06's and rev-vdW-DF2's formation energies haven't been checked against measurements.", "r²SCAN": {"program": "VASP, shifted towards our DFT code", "charge": 0, "energy_eV": 1.04}, "HSE06": {"program": "our DFT code", "charge": 0, "energy_eV": 1.21, "by_charge_with_fermi_level_at_valence_band_top_eV": {"0": 1.21}}, "rev-vdW-DF2": {"program": "VASP, shifted towards our DFT code", "charge": 0, "energy_eV": 0.52}, "agreement": {"on_the_sign": "they agree", "spread_eV": 0.69, "spread_as_percent_of_the_mean_size": 75}}, "explaining_quantities": {"about": "These are for the first supercell, and the charges that came out stable, except those whose energy is only an estimate. Each functional relaxes from the last one's structure, and stops once it's predicted to gain under 8 meV more (16 in r²SCAN, after its first step), so distances may be a few hundredths of an Å off its own minimum, or still the last one's. One k-point can split bonds that should be equal, by as much as 6% for a soft centre in a narrow gap, and so a splitting of that size doesn't show a real distortion. A guest's move off its site may be false too. Orbitals are Kohn–Sham ones at the supercell's one k-point, which misses the band edges, and count from that functional's own valence-band top with no correction for the cell's charge, so they aren't transition levels. The nearest atoms needn't all be bonded.", "host_band_edges_on_r²SCAN's_structure_with_the_mean_potentials_aligned": {"r²SCAN": {"valence_band_top_eV": 0.0, "conduction_band_bottom_eV": 1.06}, "HSE06": {"valence_band_top_eV": -0.17, "conduction_band_bottom_eV": 1.31}}, "host_static_permittivity_in_r²SCAN_principal_values": [13.1, 13.1, 13.1], "r²SCAN": {"moments_and_shares": "within VASP's atomic spheres", "nearest_atoms_of_the_replaced_atom_Å": {"Al": [2.45], "Ga": [2.45, 2.45, 2.45]}, "by_charge": {"0": {"no_atom_moved_in_this_functional": true, "nearest_atoms_Å": {"Al": [1.96], "Ga": [2.09, 2.1, 2.1]}, "guest_off_its_site_Å": 0.04, "largest_move_of_a_host_atom_Å": 0.46, "the_cell's_moment_μB": 0, "highest_filled_orbital": {"eV": -0.17, "percent_on_the_guest": 1}, "lowest_empty_orbital": {"eV": 1.3, "percent_on_the_guest": 7}}}}, "HSE06": {"moments_and_shares": "Hirshfeld's and Voronoi's, in our DFT code", "nearest_atoms_of_the_replaced_atom_Å": {"Al": [2.45], "Ga": [2.45, 2.45, 2.45]}, "by_charge": {"0": {"no_atom_moved_in_this_functional": true, "nearest_atoms_Å": {"Al": [1.96], "Ga": [2.09, 2.1, 2.1]}, "guest_off_its_site_Å": 0.04, "largest_move_of_a_host_atom_Å": 0.46, "the_cell's_moment_μB": 0, "highest_filled_orbital": {"eV": -0.2, "percent_on_the_guest": 0}, "lowest_empty_orbital": {"eV": 1.7, "percent_on_the_guest": 6}}}}, "DD-RSH-CAM": {"moments_and_shares": "Hirshfeld's and Voronoi's, in our DFT code", "nearest_atoms_of_the_replaced_atom_Å": {"Al": [2.44], "Ga": [2.46, 2.46, 2.46]}, "by_charge": {"0": {"nearest_atoms_Å": {"Al": [1.95], "Ga": [2.09, 2.09, 2.1]}, "guest_off_its_site_Å": 0.03, "largest_move_of_a_host_atom_Å": 0.46, "the_cell's_moment_μB": 0, "highest_filled_orbital": {"eV": -0.19, "percent_on_the_guest": 0}, "lowest_empty_orbital": {"eV": 1.76, "percent_on_the_guest": 7}}}}}, "structure": {"host": {"relaxed_in": "r²SCAN", "relaxed_by": "our DFT code", "cell": {"a": 11.34}, "sites": [["Ga", "4a", 0, 0, 0], ["Ga", "24g", 0.0002, 0.25, 0.25], ["Al", "4b", 0.5, 0.5, 0.5], ["As", "16e", 0.3751, 0.3751, 0.3751], ["As", "16e", 0.875, 0.875, 0.875]], "starting_structure": "an ordered model of a disordered alloy, made by putting other elements into a structure from the Materials Project or the Crystallography Open Database and relaxing it with the learned potential PET-OMat"}, "defect_in_r²SCAN": {"supercell_vectors_Å": [[0.0, 11.34, 0.0], [-11.34, 0.0, 0.0], [0.0, 0.0, 11.34]], "the_16_nearest_atoms_from_the_guest_by_charge_Å": {"0": [["Al", 1.12, 1.12, 1.14], ["Ga", -1.22, 1.19, -1.22], ["Ga", 1.19, -1.22, -1.22], ["Ga", -1.22, -1.23, 1.19], ["As", 2.72, 2.72, 0.02], ["As", -0.01, 2.72, 2.73], ["As", 2.72, -0.01, 2.73], ["As", -2.78, -0.02, 2.75], ["As", -0.02, -2.78, 2.75], ["As", -2.79, 2.74, -0.02], ["As", 2.75, -0.03, -2.79], ["As", -0.03, 2.75, -2.79], ["As", 2.74, -2.79, -0.02], ["As", -2.78, -0.01, -2.78], ["As", -0.01, -2.78, -2.78], ["As", -2.79, -2.78, -0.01]]}}}, "notes": {"on all the methods": ["Charges from +2 to −2 were calculated, in a supercell of 64 atoms whose images lie 11.3 Å apart. There, at one mean-value k-point, away from Γ, VASP relaxed 47 defect structures with PBEsol, and then, with r²SCAN, the best at each charge that the defect held. A relaxation stops, often at its first step in the second functional, once it is predicted to gain under 4 meV more in the first or 8 meV in the second (16 after its first step), and that gain is counted. One that runs out of steps may have up to 50 meV left. The size correction (after Kumagai and Oba) uses a static permittivity of 13.1. Of the structures in PBEsol, 4 began from random distortions on the reported site, at a charge of 0. Where PBEsol left other forms near the best there, the lowest few were relaxed in r²SCAN too. That stage found no clearly lower state that is counted. Each of two sites of As had its own search through the charges. The numbers here are for the site As1, on which the defect costs least in r²SCAN, to within 0.1 eV, in mid-gap.", "The levels on the other site are only for information, and are from r²SCAN's energies in the first supercell, counted from HSE06's valence-band top. On As2 it costs 0.38 eV more in mid-gap, and has no level in the gap.", "An electron that might trap itself beside it wasn't sought.", "Only the nearest neighbours are listed, so longer bonds may be left out.", "An element's sites are numbered in the order in which the structure lists them.", "Every value leaves out spin–orbit coupling, which in r²SCAN narrows the host's gap by 0.10 eV (10%).", "The host was relaxed with its symmetry kept. On a coarser k-mesh that both codes took, VASP's gap with the supercell's PAW files differs from our DFT code's in HSE06 by −0.015 eV (−1.0%), and in DD-RSH-CAM by −0.066 eV (−3.8%). The conduction-band bottom is set by our DFT code's gap, so depths below it from VASP's cells would change by as much against VASP's own.", "DD-RSH-CAM's share of exact exchange comes from the electronic permittivity in r²SCAN, and wasn't made self-consistent. Fitted to the screening in the random-phase approximation on r²SCAN's bands, its inverse range is 1.20 Å⁻¹.", "The search can still miss a lower structure. In 91 settled defects of a random sample, twelve further random starting structures at each charge that they held lowered the least energy at some Fermi level by over 0.1 eV in 11, in r²SCAN's first supercell. The median of those falls was 0.4 eV (17% of the gap), and the largest 1.9 eV. Counting unstable charges too, 27 of 424 states fell by over 0.1 eV. This record's values include no such further random structures.", "To scale any error here, 0.1 eV is 6.7% of this crystal's gap in HSE06. The tests and other runs of ours that the methods' notes cite mostly used earlier builds of the programs."], "on r²SCAN": ["Aligned by the mean electrostatic potential, HSE06's valence-band top lies 0.17 eV below r²SCAN's, and its conduction-band bottom 0.25 eV above r²SCAN's, whose gap is 1.06 eV with the supercell's settings. Unless it is said below, a deep level stays put while those edges move, so its depth changes by that edge's shift.", "With r²SCAN, VASP also relaxed the states that are stable or nearly so in a larger supercell, of 128 atoms whose images lie 16.0 Å apart, and corrected them likewise. That changed their energies by −0.02 eV at 0. In that cell they and the perfect crystal were last relaxed with four k-points in place of one, which by itself changed their energies by up to 0.01 eV. The results include those changes, while the structures are the first cell's. Any other charge takes the change of the nearest one that was repeated. Counting from the valence-band top, the first cell alone gave no level in the gap.", "The defect is neutral at every Fermi level, with no level in the gap.", "At a charge of 0, it has 1 Al at 1.96 Å and 3 Ga at 2.10 Å, where As had 3 Ga at 2.45 Å and 1 Al at 2.45 Å.", "These energies put the crystal 2 meV per atom above its competing phases of other formulas, which is within the functional's error, so it is taken as level with them, which narrows the chemical potentials' range or fixes them.", "With the Fermi level at the valence-band top, the formation energy is 5.41 eV at a charge of +2. By these runs that charge is never stable, and in a larger cell the defect may not keep it.", "N₂ is taken as no richer than at 1000 K and 1 bar, and all else is at 0 K.", "The chemical potentials rest on energies at 0 K in r²SCAN, by our DFT code, of the elements, the host and any competing phases, each relaxed within its symmetry and searched for lower magnetic states in small cells. Those phases were picked from lists of known and predicted crystals by earlier calculations and learned potentials' estimates, so one may have been missed. Unmeasured cells that seem to be only the host with a little of the guest weren't counted.", "The formation energy depends only on the difference between the two chemical potentials, and other pairs may give the same."], "on HSE06": ["Our DFT code then relaxed the perfect cell and two of the defect's structures in HSE06, on the same lattice. The perfect cell's atoms hardly moved. The valence-band top and the gap of 1.48 eV are HSE06's by our DFT code for the crystal's own cell, whose atoms were relaxed likewise, but on a k-mesh and with its symmetry kept. That hardly changed the gap.", "At each structure's end our DFT code searched for a lower electronic state, with the net spin free. The atoms were held in that search, so it can miss a state that is lower only once they have moved. For the states that count it found none more than 0.03 eV lower.", "With r²SCAN, VASP also relaxed the states that are stable or nearly so in a larger supercell, of 128 atoms whose images lie 16.0 Å apart, and corrected them likewise. That changed their energies by −0.02 eV at 0. In that cell they and the perfect crystal were last relaxed with four k-points in place of one, which by itself changed their energies by up to 0.01 eV. HSE06 wasn't run in that cell, and its energies at those charges are given the same changes. Any other charge takes the change of the nearest one that was repeated.", "The defect is neutral at every Fermi level, with no level found in the gap. No positive state was found to be stable in the gap. No negative state was found to be stable in the gap.", "Counting from the valence-band top, the study from r²SCAN's energies, in the same gap, has no level in the gap.", "At a charge of 0, it has 1 Al at 1.96 Å and 3 Ga at 2.10 Å, where As had 3 Ga at 2.45 Å and 1 Al at 2.45 Å.", "The defect's own relaxation in HSE06 gained 0.01 eV at +2 and 0.00 eV at 0."], "on DD-RSH-CAM": ["Our DFT code then relaxed the perfect cell and two of the defect's structures in DD-RSH-CAM, on the same lattice. The perfect cell's atoms moved by up to 0.01 Å, which gained 0.00 eV, and the defect's structures were given the same moves beforehand. The valence-band top and the gap of 1.71 eV are DD-RSH-CAM's by our DFT code for the crystal's own cell, whose atoms were relaxed likewise, but on a k-mesh and with its symmetry kept. That hardly changed the gap. DD-RSH-CAM's share of exact exchange falls from 100% at short range to 9% at long range, which is the inverse of the crystal's electronic permittivity, and is half way between at 0.4 Å.", "At each structure's end our DFT code searched for a lower electronic state, with the net spin free. The atoms were held in that search, so it can miss a state that is lower only once they have moved. For the states that count it found none more than 0.03 eV lower.", "With r²SCAN, VASP also relaxed the states that are stable or nearly so in a larger supercell, of 128 atoms whose images lie 16.0 Å apart, and corrected them likewise. That changed their energies by −0.02 eV at 0. In that cell they and the perfect crystal were last relaxed with four k-points in place of one, which by itself changed their energies by up to 0.01 eV. DD-RSH-CAM wasn't run in that cell, and its energies at those charges are given the same changes. Any other charge takes the change of the nearest one that was repeated.", "The defect is neutral at every Fermi level, with no level found in the gap. No positive state was found to be stable in the gap. No negative state was found to be stable in the gap.", "Counting from the valence-band top, the study from r²SCAN's energies, in HSE06's gap of 1.5 eV, has no level in the gap.", "At a charge of 0, it has 1 Al at 1.95 Å and 3 Ga at 2.09 Å, where As had 1 Al at 2.44 Å and 3 Ga at 2.46 Å.", "The defect's own relaxation in DD-RSH-CAM gained 0.02 eV at +2 and 0.01 eV at 0."]}, "run_times": ["HSE06 single point, with a search for lower states, in our DFT code (64 atoms): 746 s on 8 vCPUs (Intel Xeon).", "HSE06 relaxation, with a search for lower states, in our DFT code, 3 runs (64 atoms): 256 to 717 s each on 8 vCPUs (AMD EPYC, Intel Xeon).", "HSE06 band edges of the host in our DFT code, 2 runs (16 atoms): 48 to 54 s each on 16 vCPUs (Intel Xeon).", "HSE06 relaxation of the host's own cell in our DFT code (16 atoms): 37 s on 16 vCPUs (Intel Xeon).", "DD-RSH-CAM single point, with a search for lower states, in our DFT code (64 atoms): 824 s on 8 vCPUs (Intel Xeon).", "DD-RSH-CAM relaxation, with a search for lower states, in our DFT code, 3 runs (64 atoms): 628 to 800 s each on 8 vCPUs (AMD EPYC, Intel Xeon).", "DD-RSH-CAM band edges of the host in our DFT code, 2 runs (16 atoms): 48 to 57 s each on 16 vCPUs (AMD EPYC).", "DD-RSH-CAM relaxation of the host's own cell in our DFT code (16 atoms): 61 s on 8 vCPUs (AMD EPYC).", "HSE06 single point of a reference in our DFT code, 2 runs (2 atoms): 8 to 65 s each on 8 vCPUs (AMD EPYC).", "r²SCAN single point, with a search for lower states, in our DFT code, 2 runs (64 atoms): 69 to 72 s each on 8 vCPUs (AMD EPYC).", "r²SCAN single point of a reference in our DFT code, 2 runs (2 atoms): 3 to 7 s each on 8 vCPUs (AMD EPYC)."]}